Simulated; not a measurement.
{"formula": "Y4Pd15Bi", "space_group": "P4/mmm", "property": "plasma frequency and Fermi velocity", "method": {"name": "r²SCAN", "program": "The DFT code and BoltzTraP2 26.3.1", "known_error": "In our tests on 28 metals, its plasma frequencies missed the measured ones by 13% in the median and were mostly too high, most of all in the magnets Fe and FeSn, at 1.7 and 2.6 times the measured."}, "notes": ["BoltzTraP2 interpolated the bands from 180 irreducible k-points. The sums over the Fermi surface are at 300 K, without spin–orbit coupling. The plasma frequency is Drude's, unscreened. All electrons are taken to have one mean free path λ, which isn't calculated. Correlations that make electrons heavier are left out."], "values": {"plasma_frequency_eV": 3.37, "rms_fermi_velocity_1e5_m_per_s": 5.72, "resistivity_times_mean_free_path_1e-16_ohm_m2": 26.6, "lowest_plasma_frequency_eV": 2.86, "highest_plasma_frequency_eV": 3.6, "resistivity_times_mean_free_path_along_best_axis_1e-16_ohm_m2": 23.2, "resistivity_times_mean_free_path_along_worst_axis_1e-16_ohm_m2": 37.3}, "structure": {"cell": {"a": 4.095, "c": 20.472}, "sites": [["Y", "2g", 0, 0, 0.2014], ["Y", "2g", 0, 0, 0.4002], ["Pd", "1c", 0.5, 0.5, 0], ["Pd", "2e", 0, 0.5, 0.5], ["Pd", "2h", 0.5, 0.5, 0.1977], ["Pd", "2h", 0.5, 0.5, 0.3997], ["Pd", "4i", 0, 0.5, 0.0991], ["Pd", "4i", 0, 0.5, 0.2995], ["Bi", "1a", 0, 0, 0]], "relaxed_in": "r²SCAN", "starting_structure": "a calculated one from the Alexandria database"}, "ground_state": {"method": "r²SCAN", "program": "dft", "energy_above_hull_meV_per_atom": 0, "magnetic_order": "none"}, "notes_on_the_results": {"notes": ["The plasma frequency is 3.60 eV in the ab plane and 2.86 along c, with a root mean square of 3.37. On their own k-mesh, these sums have 0.23 states per eV and atom at the Fermi level.", "The resistivity times λ is 23.2 × 10⁻¹⁶ Ω m² in the ab plane and 37.3 along c, with a harmonic mean of 26.6."]}, "run_times": {"this_property": ["r²SCAN single point with band energies, 5 runs (20 atoms, 128 k-points): from 8 s (bands at 40 k-points) to 37 s (bands at 320 k-points) on 16 vCPUs, summing to 2.1 min.", "BoltzTraP2, band interpolation and Boltzmann transport, 3 runs (20 atoms): from 4 s (12 bands, 40 irreducible k-points) to 5 s (12 bands, 84 irreducible k-points) on 4 vCPUs (AMD EPYC), summing to 13 s.", "Together these used 35 vCPU-minutes."]}}